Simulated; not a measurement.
{"formula": "K3LaSi2O7", "space_group": "P6_3/mmc", "property": "relaxed structure and formation energy", "method": {"name": "r²SCAN", "program": "dft", "known_error": "On oxides and halides in our tests, it missed measured formation enthalpies by 0.07 eV per atom and volumes by 1% on average. Its competing phases and elements may have used any of our builds. Put on one zero, their energies agreed within 0.13 meV per atom in nine of ten, but about one magnetic run in fifty ended in another state."}, "notes": ["A learned potential took the relaxation's first steps, and DFT finished it. No distortion of lower symmetry was looked for, except any that an order of spins or orbitals brings, so the crystal may be unstable against one.", "The hull is built from a list of measured and predicted phases of these elements, in the same method. Most of those were relaxed by a learned potential and then loosely by DFT, which in a few left the potential's cell as it was.", "A label such as K1 counts that element's sites, in the structure's order.", "The formation energy is relative to bcc K, double hcp La, diamond Si and O₂ molecules.", "Our list of phases has no other structure of this formula, so none was compared.", "The gap in r²SCAN is typically 20 to 30% too narrow, by our tests."], "values": {"formation_energy_eV_per_atom": -2.888, "energy_above_hull_meV_per_atom": 4, "cohesive_energy_eV_per_atom": 5.63, "band_gap_eV": 4.08, "gap_is_direct": true, "least_direct_gap_eV": 4.08, "density_g_per_cm3": 3.18, "volume_Å3_per_atom": 17.05, "magnetic_order": "none", "dimensions_of_bonding": 3, "is_polar": false, "nearest_neighbours_Å": {"Si–O": 1.62, "La–O": 2.39, "K–O": 2.87}, "neighbours": {"K1": "9 O (6 at 2.87 and 3 at 3.43 Å)", "K2": "9 O (6 at 2.98 and 3 at 3.11 Å)", "La": "6 O at 2.39 Å [LaO₆ octahedron, angles 86 to 94°]", "Si": "4 O (3 at 1.62 and 1 at 1.64 Å) [SiO₄ tetrahedron]", "O1": "2 Si at 1.64 Å (180° apart) and 3 K at 3.43 Å", "O2": "1 Si at 1.62 Å, 1 La at 2.39 Å and 4 K (1 at 2.87, 2 at 2.98 and 1 at 3.11 Å)"}, "shortest_distances_of_other_pairs_Å": {"K–Si": 3.23, "Si–Si": 3.29, "K–La": 3.63, "La–Si": 3.96}, "lowest_mixture_of_other_formulas": [{"formula": "KLaSiO4", "space_group": "Pnma", "share_of_atoms": 0.538, "formation_energy_eV_per_atom": -3.195, "structure_is_by_analogy": true}, {"formula": "K2SiO3", "space_group": "Cmce", "share_of_atoms": 0.462, "formation_energy_eV_per_atom": -2.538, "structure_is_by_analogy": true}], "energy_above_that_mixture_meV_per_atom": 4}, "structure": {"cell": {"a": 5.937, "c": 14.522}, "sites": [["K", "2b", 0, 0, 0.25], ["K", "4f", "1/3", "2/3", 0.5854], ["La", "2a", 0, 0, 0], ["Si", "4f", "1/3", "2/3", 0.1368], ["O", "2c", "1/3", "2/3", 0.25], ["O", "12k", 0.1837, 0.3674, 0.1009]], "relaxed_in": "r²SCAN", "before_relaxation": {"source": "a guess, made by putting other elements into another crystal's structure, and relaxing or resizing it with learned potentials", "space_group": "P6_3/mmc", "cell": {"a": 5.935, "c": 14.485}, "sites": [["K", "2b", 0, 0, 0.25], ["K", "4f", "1/3", "2/3", 0.5865], ["La", "2a", 0, 0, 0], ["Si", "4f", "1/3", "2/3", 0.1365], ["O", "2c", "1/3", "2/3", 0.25], ["O", "12k", 0.1836, 0.3672, 0.1007]]}}, "notes_on_the_results": {"notes": ["Through its 6 O, La shares corners with 6 Si. Through its 4 O, Si shares corners with 3 La and 1 Si (Si–O–Si 180°). That count leaves out K.", "The K₂SiO₃ in the mixture lies 5 meV per atom below a measured form, which is in space group P2_1/c (COD 1530995).", "The relaxed crystal is itself among the listed phases, one built by analogy with a form of K₃LuSi₂O₇.", "No moments survive from a start with parallel spins.", "The band gap is direct, at Γ."]}, "run_times": {"relaxation_and_ground_state": ["The learned potential PET-MAD, first guess at the structure, which DFT may not use (26 atoms): 12 s on 4 vCPUs (Intel Xeon).", "r²SCAN single point, 2 runs (26 atoms): 17 s (32 k-points, spin-polarised) and 18 s (147 k-points) on 4 vCPUs (AMD EPYC).", "r²SCAN relaxation (26 atoms, 32 k-points, 6 steps): 8 s on 16 vCPUs (AMD EPYC).", "r²SCAN single point with band energies (26 atoms, 32 k-points, bands at 40 k-points): 12 s on 16 vCPUs (AMD EPYC).", "r²SCAN single point with band energies (26 atoms, 32 k-points, bands at 3 k-points): 17 s on 4 vCPUs (AMD EPYC).", "Together these used 9.6 vCPU-minutes."]}}